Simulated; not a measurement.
{"subject": "Segregation of W to the coincidence interface of Ru(0001) with Ta-terminated WC-type TaN(0001)", "series": ["Guests at the coincidence interface of Ru(0001) with Ta-terminated WC-type TaN(0001), in which the guest changes", "W at the interfaces of Ru (hcp), in which the other material or the faces that meet changes"], "method": "Plane-wave PAW r²SCAN, at a cutoff of 510 eV, with no spin–orbit coupling, zero-point energy or entropy. The periodic cell has 187 sites and one guest for every 1.01 nm² of the interface, 10.8 Å from its images. Its size is fixed, and its second interface, whose atoms are held, is 13.0 Å away across the Ru. The learned potential PET-MAD proposed forms at the interface from 27 starts. r²SCAN relaxed 7 of those forms, mostly the likeliest to be lowest. The perfect crystal, in a cell of 96 sites, was searched likewise. The starts had the guest both on sites and in holes, and an atom that it replaces goes to the perfect crystal. A guest beside a vacancy wasn't tried, and a large one may lie lower there. Nor was it tried on the sites of the TaN or inside that, where it may lie lower. Relaxations ran to 0.015 eV/Å, looser than the program's default, on 4 k-points with a Gaussian smearing of 0.25 eV. Each energy is a single point on 25 k-points, at a smearing of 0.15 eV, with a search for lower electronic states, extrapolated to no smearing. In those the program solves a few k-points and interpolates to the rest, which isn't its default, and the search's trials take a coarser mesh. The other cells' meshes are about as dense. The other methods are such single points on r²SCAN's lowest structures, scaled to their own volume of Ru: PBEsol (480 eV, lengths × 0.9954) and RPBE (480 eV, lengths × 1.0116). Neighbours are an element's atoms up to 1.25 times as far as its nearest. A segregation energy is a form's energy less that of the guest's lowest form in the perfect crystal, so a negative one means that the interface binds it. Whether the guest would dissolve or precipitate isn't tested.", "known_errors": "In our tests on 6 cases at interfaces, twice the area moved the lowest segregation energy by 0.04 eV on average (8% of the mean size, and at most 0.11 eV), and the change in the work of separation by 0.07 eV on average (8% of the mean size, and at most 0.18 eV). Harder searches on other potentials found a form over 0.05 eV lower, in the bulk or at the interface, in none of 20 random cases, and on the faces in 4 of 20. None of those tests had a compound wire or SiO2. ", "lab_check": "Too few measurements could be compared to pass or fail our segregation energies at interfaces. Against the only one, a loosely measured enthalpy at Al's interface with Al₂O₃, r²SCAN bound the guest too weakly, by 57% of the measured size.", "clean_interface": {"method": "r²SCAN", "surface_cells_of_wire_and_partner": [16, 13], "angle_between_their_shortest_lattice_vectors_deg": 13.9, "wire_strain_percent": 0, "partner_principal_strains_percent": [2.2, 2.2], "wire_thickness_A": 13.0, "partner_thickness_A": 10.9, "wire_atoms_in_a_full_layer": 16, "wire_atoms_added_at_the_interface": 0, "wires_outer_layers": [{"atoms": 16, "spacing_from_the_partners_first_layer_A": 2.29}], "pairs_across_the_interface": {"Ru-N": {"shortest_A": 3.73}, "Ru-Ta": {"shortest_A": 2.5, "within_3.79_A": {"pairs_per_nm2": 53.3, "mean_A": 3.03}}}, "work_of_separation_J_m2": 5.61, "work_of_parting_one_layer_within_the_wire_J_m2": 4.87, "found_by": "learned potentials' searches over translations and the number of the wire's atoms, with the lowest forms relaxed in r²SCAN. The orientation and termination were chosen, and the interface was kept sharp."}, "in_the_perfect_crystal": [{"form": "in place of Ru", "r²SCAN": {"site_without_the_guest": {"neighbours": "12 Ru at a mean 2.67 Å", "Voronoi_volume_A3": 13.5}, "guest_to_neighbours_A": {"Ru": [2.65, 2.65, 2.65, 2.65, 2.65, 2.65, 2.72, 2.72, 2.72, 2.72, 2.72, 2.72]}, "guest_Voronoi_volume_A3": 13.7, "largest_move_of_the_host_A": 0.02, "guest_Bader_charge_e": 0.91}}], "at_the_interface": [{"form": "in place of Ru, 3.3 Å from the plane", "such_places_per_nm2": 2.96, "r²SCAN": {"site_without_the_guest": {"neighbours": "12 Ru at a mean 2.68 Å", "Voronoi_volume_A3": 13.6}, "guest_to_neighbours_A": {"Ru": [2.61, 2.65, 2.67, 2.68, 2.69, 2.69, 2.7, 2.7, 2.72, 2.73, 2.73, 2.75]}, "guest_Voronoi_volume_A3": 13.8, "largest_move_of_the_host_A": 0.05, "guest_Bader_charge_e": 0.91, "segregation_energy_eV": -0.12}}, {"form": "in place of Ru, 3.3 Å from the plane", "such_places_per_nm2": 2.96, "r²SCAN": {"site_without_the_guest": {"neighbours": "12 Ru at a mean 2.67 Å", "Voronoi_volume_A3": 13.5}, "guest_to_neighbours_A": {"Ru": [2.63, 2.66, 2.67, 2.67, 2.68, 2.7, 2.7, 2.7, 2.7, 2.71, 2.71, 2.72]}, "guest_Voronoi_volume_A3": 13.7, "largest_move_of_the_host_A": 0.04, "guest_Bader_charge_e": 0.91, "segregation_energy_eV": -0.1}}, {"form": "in place of Ru, 3.3 Å from the plane", "such_places_per_nm2": 2.96, "r²SCAN": {"site_without_the_guest": {"neighbours": "12 Ru at a mean 2.67 Å", "Voronoi_volume_A3": 13.4}, "guest_to_neighbours_A": {"Ru": [2.56, 2.63, 2.64, 2.68, 2.68, 2.69, 2.7, 2.71, 2.72, 2.72, 2.75, 2.75]}, "guest_Voronoi_volume_A3": 13.7, "largest_move_of_the_host_A": 0.07, "guest_Bader_charge_e": 0.91, "segregation_energy_eV": -0.01}}, {"form": "in place of Ru, 3.3 Å from the plane", "such_places_per_nm2": 2.96, "r²SCAN": {"site_without_the_guest": {"neighbours": "12 Ru at a mean 2.67 Å", "Voronoi_volume_A3": 13.5}, "guest_to_neighbours_A": {"Ru": [2.63, 2.66, 2.66, 2.67, 2.67, 2.67, 2.68, 2.71, 2.71, 2.72, 2.75, 2.76]}, "guest_Voronoi_volume_A3": 13.7, "largest_move_of_the_host_A": 0.05, "guest_Bader_charge_e": 0.91, "segregation_energy_eV": 0.0}}, {"form": "in place of Ru, 3.3 Å from the plane", "such_places_per_nm2": 2.96, "r²SCAN": {"site_without_the_guest": {"neighbours": "12 Ru at a mean 2.67 Å", "Voronoi_volume_A3": 13.4}, "guest_to_neighbours_A": {"Ru": [2.62, 2.63, 2.64, 2.66, 2.66, 2.69, 2.7, 2.7, 2.72, 2.72, 2.72, 2.75]}, "guest_Voronoi_volume_A3": 13.7, "largest_move_of_the_host_A": 0.09, "guest_Bader_charge_e": 0.92, "segregation_energy_eV": 0.0}}, {"form": "in place of Ru, 3.4 Å from the plane (the tightest site)", "such_places_per_nm2": 0.99, "r²SCAN": {"site_without_the_guest": {"neighbours": "12 Ru at a mean 2.66 Å", "Voronoi_volume_A3": 13.2}, "guest_to_neighbours_A": {"Ru": [2.6, 2.6, 2.6, 2.63, 2.63, 2.63, 2.7, 2.7, 2.7, 2.75, 2.75, 2.75]}, "guest_Voronoi_volume_A3": 13.4, "largest_move_of_the_host_A": 0.02, "guest_Bader_charge_e": 0.92, "segregation_energy_eV": 0.14}}, {"form": "in place of Ru, 1.1 Å from the plane (the roomiest site)", "such_places_per_nm2": 2.96, "r²SCAN": {"site_without_the_guest": {"neighbours": "3 Ta at a mean 2.90 Å and 9 Ru at a mean 2.70 Å", "Voronoi_volume_A3": 14.5}, "guest_to_neighbours_A": {"Ru": [2.58, 2.61, 2.64, 2.66, 2.67, 2.74, 2.76, 2.78, 2.79], "Ta": [2.73, 2.95, 3.33]}, "guest_Voronoi_volume_A3": 14.7, "largest_move_of_the_host_A": 0.06, "guest_Bader_charge_e": 0.54, "segregation_energy_eV": 0.18}}], "lowest_form": {"segregation_energy_eV": {"r²SCAN": -0.12, "PBEsol": -0.13, "RPBE": -0.12}, "agreement": "The methods agree on the sign. In r²SCAN, PBEsol and RPBE the interface binds the guest. They span 0.01 eV, or 8% of the largest."}, "cohesion": {"method": "The cell is parted between its two materials by 13 Å of vacuum, with a dipole correction, and relaxed. The change in the work of separation is the guest's energy on the faces less that in its lowest form at the interface (Rice and Wang's measure), so a positive one strengthens it and a negative one embrittles it. This is ideal brittle parting, with no plasticity, and it matters only as far as the guest gathers there. r²SCAN relaxed 4 of the potential's forms on the faces. The two materials stay joined at the cell's second interface.", "lab_check": "This sort missed its lab check, of the sign of a guest's effect on adhesion. With the guest in the lowest form that counted on either face, r²SCAN (in some cases r²SCAN+rVV10) had the right sign in 12 of 13 cases where it lowers a measured adhesion, and in 6 of 11 where it raises one (3 of 11 before we found values on oxides' faces unsound, and stopped counting them). With the guest kept on the wire's face those were 9 of 13 and 9 of 11. Most of the measurements are loose, and a bare face can be far more reactive than a real one.", "doubts": ["Some of these results are doubtful; see the notes after them."], "with_the_guest_on_the_face_of_the_wire": {"form": "in place of Ru, 2.0 Å beneath the outermost plane of the face of Ru", "r²SCAN": {"site_without_the_guest": {"neighbours": "12 Ru at a mean 2.66 Å", "Voronoi_volume_A3": 13.2}, "guest_to_neighbours_A": {"Ru": [2.57, 2.57, 2.57, 2.68, 2.68, 2.69, 2.71, 2.71, 2.72, 2.72, 2.72, 2.72]}, "guest_Voronoi_volume_A3": 13.4, "largest_move_of_the_host_A": 0.02, "guest_Bader_charge_e": 1.0, "change_in_work_function_eV": -0.05, "segregation_energy_eV": -0.46}, "change_in_work_of_separation_eV_per_guest": {"r²SCAN": -0.34, "PBEsol": -0.29, "RPBE": -0.3}}, "with_the_guest_on_the_face_of_the_other_material": {"form": "added, 1.9 Å beyond the outermost plane of the face of TaN", "r²SCAN": {"guest_to_neighbours_A": {"Ta": [2.57, 2.57, 2.57]}, "largest_move_of_the_host_A": 0.06, "guest_Bader_charge_e": -0.69, "change_in_work_function_eV": -0.56}}, "notes_on_the_results": {"doubts": ["In r²SCAN, on the faces, the cell without the guest is magnetic, which may be an artefact.", "The clean Ru parts more easily within itself, so this isn't where the joint would break, and its own atoms may also gain by staying on the other face."]}}, "structure": {"about": "The lowest form at the interface, relaxed in r²SCAN, in Å, from the guest outwards. The interface is normal to z.", "cell": [[10.817, 0.0, 0.0], [-5.409, 9.368, 0.0], [-5.409, 3.123, 23.869]], "atoms": "W 0.00 0.00 0.00; Ru 1.28 0.81 2.12; Ru 0.02 -1.54 -2.16; Ru -1.34 0.82 -2.16; Ru 1.36 0.81 -2.16; Ru -2.69 0.03 -0.03; Ru -1.33 -2.34 -0.07; Ru -1.38 0.86 2.15; Ru 2.70 0.02 -0.04; Ru 1.40 -2.33 -0.03; Ru 0.03 -1.68 2.14; Ru 1.32 2.38 -0.07; Ru -1.34 2.40 -0.03; Ru -2.59 -1.52 2.08; Ru -2.68 -1.52 -2.17; Ru 2.71 -1.51 2.14; Ru 2.72 -1.52 -2.17; Ru 0.01 3.17 -2.17; Ru -0.04 3.24 2.08; Ru 0.02 0.02 -4.31; Ta -0.57 -0.50 4.37; Ru 2.59 3.20 1.99; Ru 3.96 0.87 2.13; Ru -4.01 0.83 2.12; Ru -4.03 -2.26 -0.08; Ru 1.38 -3.87 -2.16; Ru -1.32 -3.87 -2.19; Ru -2.71 3.12 2.12; Ru -1.32 -4.00 1.98; Ru -4.05 0.82 -2.16; Ru 4.07 -2.27 -0.04; Ru 4.05 0.82 -2.16; Ru 4.03 2.37 -0.07; Ru 0.04 -4.67 -0.07; Ru -2.69 3.17 -2.16; Ru -4.05 2.37 -0.04; Ru 1.40 -3.94 2.12; Ru 2.70 3.15 -2.20; Ta 0.30 2.28 4.38; Ta 2.36 0.14 4.40; Ru -2.70 0.03 -4.30; Ru -1.32 2.38 -4.30; Ru -1.34 -2.31 -4.34; Ru 1.38 -2.31 -4.33; Ru 2.71 0.04 -4.34; Ru 1.37 2.38 -4.34; Ta 1.48 -2.66 4.40; Ru -2.69 -4.65 -0.12; Ru 2.75 -4.63 -0.03; Ta -2.68 1.61 4.40; Ru -5.42 0.06 -0.03; Ta -1.45 -3.32 4.38; Ta -3.59 -1.30 4.38; N 0.67 0.63 5.87; Ru 4.08 -3.85 -2.16; Ru 4.17 -3.80 2.12; Ru 5.42 -1.50 -2.16; Ru 5.47 -1.45 2.11; N -2.28 -0.07 5.84; N -0.18 -2.21 5.86; Ru 0.02 -4.64 -4.34; Ru -4.04 2.40 -4.29; Ru 4.08 -2.29 -4.33; Ru 4.07 2.39 -4.34; Ta 4.34 -2.02 4.39; Ta -1.89 4.48 4.37; Ru -1.34 0.78 -6.38; Ru -5.44 3.08 2.07; Ru 0.02 -1.55 -6.44; Ru -5.40 3.16 -2.17; N -1.42 2.80 5.84; Ru 1.34 0.79 -6.45; N 2.73 -1.51 5.88; Ta 0.98 5.13 4.38; Ru 2.74 -4.63 -4.31; Ru 5.40 0.05 -4.32; N 1.51 3.51 5.83; N 3.59 1.36 5.86; Ru 5.43 -4.61 -0.08; Ta -5.57 0.86 4.38; Ru -2.71 -1.52 -6.43; Ru 0.03 3.15 -6.43; Ru 2.72 -1.52 -6.46; N -3.13 -2.97 5.83; Ta -0.61 -0.55 7.26; Ta -4.75 3.85 4.38; N -4.34 2.10 5.83; Ru -2.65 3.19 -6.38; Ru -4.08 0.85 -6.38; Ta 0.24 2.32 7.26; Ta 2.32 0.17 7.27; Ru 4.04 0.83 -6.44; Ru 1.41 -3.86 -6.45; Ru -1.33 -3.86 -6.48; Ru 2.72 3.16 -6.48; N -5.20 -0.81 5.86; Ta 1.48 -2.71 7.26; Ta -2.68 1.61 7.26; Ru 6.86 -3.79 1.97; Ru 6.78 -3.84 -2.19; Ta -1.44 -3.43 7.26; Ta -3.52 -1.28 7.25; Ru 5.43 -4.64 -4.34; Ru 6.77 -2.30 -4.33; N 4.79 -3.69 5.86; N -3.51 5.00 5.86; Ru 4.09 -3.84 -6.44; Ru 5.41 -1.48 -6.45; Ru -0.07 -0.05 -8.59; Ta 4.39 -2.00 7.26; Ta -1.85 4.48 7.26; N 0.64 0.65 8.69; Ru -1.30 2.29 -8.45; Ru -2.79 0.07 -8.45; Ru -5.38 3.19 -6.43; N -0.20 -2.23 8.69; N -2.27 -0.08 8.69; Ta 1.06 5.20 7.25; Ru 1.38 2.35 -8.60; Ru -1.45 -2.30 -8.60; Ru 2.68 0.03 -8.63; Ru 1.41 -2.32 -8.63; Ta -5.59 0.89 7.26; N 2.73 -1.52 8.69; Ta -7.55 3.02 4.38; N -1.43 2.80 8.70; Ta -4.76 3.78 7.26; N 1.49 3.53 8.70; Ru -3.97 2.46 -8.45; N -6.42 4.29 5.83; N -3.11 -2.96 8.69; Ru 0.04 -4.62 -8.60; Ru 4.08 -2.25 -8.63; Ru 4.13 2.48 -8.60; N -4.34 2.09 8.70; Ru 6.77 -3.86 -6.48; Ru 5.39 0.17 -8.59; N -5.18 -0.79 8.69; Ta -0.61 -0.56 10.13; Ru 2.86 -4.67 -8.59; Ru 8.13 -4.64 -4.36; Ta 2.31 0.17 10.12; Ta 0.24 2.32 10.13; N -0.60 5.68 8.69; Ta 1.47 -2.71 10.12; Ta -2.68 1.61 10.13; N -3.51 4.97 8.69; Ta -3.53 -1.28 10.13; Ta 0.66 0.73 -10.86; Ta -7.66 3.05 7.26; Ta -2.16 -0.12 -10.86; Ta -0.16 -2.26 -10.86; Ru 6.75 -2.29 -8.60; Ta 4.39 -2.00 10.12; Ta -1.85 4.48 10.13; Ru 5.49 -4.74 -8.60; Ta 2.72 -1.52 -10.86; Ta -1.46 2.92 -10.86; N -7.25 1.38 8.69; Ta 3.52 1.35 -10.86; N 0.66 0.63 11.52; Ta -5.59 0.89 10.13; N -6.43 4.26 8.70; N -0.19 -2.21 11.52; N -2.28 -0.08 11.56; Ta -4.76 3.78 10.13; Ta 1.81 -4.42 -10.86; Ta -4.44 2.01 -10.86; N 2.72 -1.52 11.50; N -1.43 2.79 11.56; N 1.50 3.50 11.56; Ta 5.70 -0.85 -10.86; N -3.13 -2.96 11.56; Ta 4.81 -3.64 -10.86; N -4.34 2.10 11.56; N -5.21 -0.80 11.52; Ru 8.13 -4.64 -8.61; N -0.62 5.68 11.52; N -3.51 4.99 11.52; Ta -7.67 3.05 10.14; Ta -6.85 5.94 10.13; N -7.24 1.35 11.52; Ta 7.76 -2.99 -10.89; N -6.42 4.28 11.56; Ta 6.89 -5.78 -10.89; Ta -9.76 5.20 10.13; Ta 9.75 -5.14 -10.89"}, "run_times": ["relaxations with the learned potential PET-MAD, which propose the guest's sites, 3 runs (96 to 187 atoms): 101 to 304 s each on 16 vCPUs (AMD EPYC, Intel Xeon).", "r²SCAN relaxation, 4 runs (96 to 97 atoms): 80 to 1,221 s each on 8 vCPUs (AMD EPYC).", "r²SCAN single point, with a search for lower electronic states, in the DFT code, 2 runs (96 atoms): 664 to 970 s each on 8 vCPUs (AMD EPYC).", "PBEsol stresses of the perfect crystal, for its lattice, in the DFT code (2 atoms): 13 s on 16 vCPUs (AMD EPYC).", "PBEsol single point, with a search for lower electronic states, in the DFT code, 2 runs (96 atoms): 578 to 595 s each on 8 vCPUs (AMD EPYC).", "RPBE stresses of the perfect crystal, for its lattice, in the DFT code (2 atoms): 13 s on 16 vCPUs (AMD EPYC).", "RPBE single point, with a search for lower electronic states, in the DFT code, 2 runs (96 atoms): 588 to 610 s each on 8 vCPUs (AMD EPYC).", "r²SCAN relaxation, 11 runs (187 to 188 atoms): 313 to 914 s each on 16 vCPUs (AMD EPYC, Intel Xeon).", "r²SCAN single point, with a search for lower electronic states, in the DFT code, 8 runs (187 atoms): 1,721 to 3,250 s each on 16 vCPUs (AMD EPYC, Intel Xeon).", "PBEsol single point, with a search for lower electronic states, in the DFT code, 4 runs (187 atoms): 39 to 51 s each on one H200.", "RPBE single point, with a search for lower electronic states, in the DFT code, 4 runs (187 atoms): 46 to 58 s each on one H200.", "r²SCAN relaxation, 4 runs (187 atoms): 18 to 22 s each on one H200.", "r²SCAN single point, with a search for lower electronic states, in the DFT code, 2 runs (187 atoms): 104 to 308 s each on one H200.", "r²SCAN single point, with a search for lower electronic states, in the DFT code (188 atoms): 2,265 s on 32 vCPUs (AMD EPYC).", "PBEsol single point, with a search for lower electronic states, in the DFT code (188 atoms): 2,913 s on 32 vCPUs (AMD EPYC 9755).", "RPBE single point, with a search for lower electronic states, in the DFT code (188 atoms): 1,876 s on 32 vCPUs (AMD EPYC)."]}